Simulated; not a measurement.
{"material": "amorphous Ge₃₆Ag₂₅Te₃₁S₈", "family": "selector and phase-change alloys", "design": {"base": "Ge", "second": "Te", "second_percent": 31, "third": "Ag", "third_percent": 25, "fourth": "S", "fourth_percent": 8}, "nominal_atomic_percent": {"Ag": 25.0, "Ge": 36.0, "S": 8.0, "Te": 31.0}, "method": "One cell of this glass, which learned potentials quenched from the melt and DFT then relaxed. One cell's values scatter about the glass's. The melts were cooled under a load, which was chosen to bring six trial glasses near their measured densities. So fast a quench leaves more disorder than a real glass has, and the composition may really crystallise or unmix. VASP then calculated the cells in r²SCAN+rVV10 at one k-point, without spin. A cell counts as relaxed if no force is over 0.15 eV/Å. A learned potential proposes how the ions follow a strain or a field, and directions in which it slides are pinned. That can leave one cell's modulus a fifth too high. The moduli are Voigt's averages, an upper bound. Neighbours are counted within 0.4 Å of the sum of their covalent radii but not across four-membered rings, and their means are over the atoms. The mean bond length averages each kind of bond's median. The formation energy is from the elements' crystals and molecules, whose runs had their own cutoff and k-meshes, with no correction. The electrons' responses are plain r²SCAN's. The spectrum is of independent electrons on a finer mesh, with the empty bands raised by HSE06's shift. Tauc's line is fitted where α is 100,000 to 400,000 per cm. The index is at 1550 nm, from that spectrum alone. The index leaves out the defects' absorption, below the Tauc gap or under 0.25 eV in r²SCAN. A nearly gapless cell's index can be a fifth from the others'.", "check_against_measurements": {"summary": "Against measurements on chalcogenide films and glasses, this method's mean error, and its root-mean-square error in a change, were: density 3% low and 4% (32 cases, and 1 with no value); Young's modulus 14% low and 20% (32 cases); index 7% high and 11% (18 cases); dielectric constant κ 4% high and 24% (8 cases, and 2 with no value); Tauc gap 22% low and 29% (27 cases). Over amorphous materials of all sorts, they were 1% high and 2% for 50 bond lengths, and 1% high and 13% for 53 coordination numbers. Between like materials the Tauc gap did no better than predicting no change. There were too few cases to judge dielectric constant κ. No formation energy or thermal conductivity was compared.", "properties": {"density": {"bar": "met", "least_change_taken_as_resolved": "10%"}, "Young's modulus": {"bar": "missed, with an error in a change of 20%, against a bar of 13% and 44% for predicting no change", "least_change_taken_as_resolved": "22%"}, "refractive index": {"bar": "missed, with an error in a change of 11%, against a bar of 3.5% and 22% for predicting no change", "least_change_taken_as_resolved": "13%"}, "mean bond length": {"bar": "missed, with an error in a change of 2.7% among films, against a bar of 2% and 22% for predicting no change", "least_change_taken_as_resolved": "4%"}, "mean coordination number": {"bar": "missed, with an error in a change of 13% (15% among films), against a bar of 10% and 69% for predicting no change", "least_change_taken_as_resolved": "17%"}}, "failed": {"Tauc gap, between like materials": "an error in a change of 29%, against a bar of 9% and 24% for predicting no change"}}, "atoms_in_the_cell": {"Ag": 24, "Ge": 35, "S": 8, "Te": 30}, "density_g_per_cm3": 6.132, "youngs_modulus_gpa": 33.985, "mean_coordination": 4.309, "mean_bond_length_angstrom": 2.723, "formation_energy_ev_per_atom": 0.034, "bulk_modulus_gpa": 34.16, "shear_modulus_gpa": 12.736, "failures": [], "structure_from_the_learned_potential": {"cubic_cell_side_angstrom": 13.461, "positions_angstrom": {"Ag": [[3.405, 7.744, 6.458], [9.619, 9.322, 9.203], [3.882, 8.077, 13.258], [3.643, 3.608, 12.114], [1.201, 4.097, 1.382], [5.184, 13.316, 11.26], [5.933, 6.381, 4.446], [0.6, 9.274, 10.37], [7.814, 7.352, 2.416], [12.293, 10.442, 3.003], [1.546, 1.836, 3.166], [7.807, 1.338, 6.628], [0.853, 8.67, 13.095], [12.156, 3.81, 9.741], [6.879, 12.142, 6.558], [5.636, 4.253, 0.774], [7.548, 8.727, 7.528], [12.404, 9.287, 8.087], [12.654, 13.309, 3.427], [10.931, 11.723, 5.16], [3.445, 11.264, 7.732], [12.384, 2.469, 2.373], [0.358, 4.295, 4.073], [8.064, 13.403, 11.57]], "Ge": [[12.501, 3.264, 5.951], [6.155, 1.124, 2.656], [11.045, 4.641, 2.108], [2.888, 11.074, 2.845], [7.63, 4.093, 10.105], [0.882, 11.15, 4.44], [2.997, 3.647, 4.545], [12.995, 2.336, 13.293], [7.344, 10.897, 2.715], [9.38, 11.76, 9.89], [2.721, 7.851, 3.758], [11.537, 12.014, 11.023], [10.731, 6.744, 5.533], [9.902, 4.37, 13.407], [12.694, 6.704, 12.13], [8.371, 5.673, 11.986], [9.841, 9.784, 13.086], [8.509, 3.817, 6.019], [9.448, 0.251, 8.324], [8.518, 2.373, 0.296], [4.813, 8.028, 10.814], [7.847, 10.746, 11.866], [11.685, 13.125, 7.26], [2.172, 6.079, 9.858], [3.449, 0.349, 13.031], [12.253, 10.29, 12.627], [4.197, 13.096, 5.655], [2.283, 11.905, 0.58], [11.415, 0.754, 12.136], [0.181, 6.402, 2.393], [5.379, 4.038, 7.867], [6.808, 9.401, 9.968], [6.133, 8.904, 3.599], [2.148, 3.178, 9.036], [2.94, 13.142, 9.605]], "S": [[4.161, 9.107, 2.32], [11.929, 4.284, 12.237], [3.753, 1.563, 8.536], [3.081, 8.225, 9.295], [11.62, 6.766, 1.487], [0.978, 8.542, 2.171], [7.575, 3.055, 2.216], [4.607, 12.351, 3.458]], "Te": [[1.543, 1.577, 11.594], [9.919, 2.034, 10.28], [10.878, 1.607, 4.649], [10.022, 7.643, 11.401], [5.154, 5.323, 10.278], [1.41, 9.819, 6.636], [10.152, 9.201, 6.417], [13.146, 12.322, 0.812], [2.765, 10.407, 11.977], [6.569, 6.742, 0.081], [3.919, 5.521, 2.863], [5.448, 9.625, 6.009], [13.041, 6.721, 9.343], [13.278, 1.903, 8.104], [9.729, 0.098, 0.635], [3.721, 2.198, 1.417], [13.284, 6.879, 5.106], [2.971, 5.004, 6.876], [7.056, 5.93, 6.858], [5.351, 2.117, 5.118], [9.13, 5.393, 3.795], [5.772, 11.754, 9.122], [9.666, 9.538, 2.247], [2.025, 5.908, 12.705], [6.51, 2.371, 11.933], [13.276, 11.821, 9.151], [10.655, 4.748, 7.332], [8.308, 12.782, 4.285], [6.226, 11.602, 0.389], [1.509, 0.146, 5.325]]}}, "structure_relaxed_by_dft": {"cubic_cell_side_angstrom": 13.564, "positions_angstrom": {"Ag": [[3.605, 7.935, 7.042], [9.589, 9.24, 9.071], [3.744, 8.321, 13.325], [4.642, 4.437, 12.898], [1.363, 4.128, 1.6], [4.934, 13.213, 11.462], [6.143, 6.389, 4.176], [0.389, 9.469, 10.455], [8.146, 7.433, 2.415], [12.396, 10.254, 3.187], [1.653, 1.804, 3.316], [7.913, 1.307, 6.682], [0.813, 8.685, 13.171], [12.837, 3.349, 9.771], [6.984, 12.137, 6.747], [6.031, 4.726, 1.791], [7.495, 8.776, 7.349], [12.406, 9.422, 8.078], [12.91, 13.364, 3.689], [10.905, 11.84, 5.078], [3.348, 11.028, 8.055], [12.707, 2.513, 2.413], [0.338, 4.334, 4.209], [7.844, 13.309, 11.24]], "Ge": [[12.217, 3.217, 5.732], [6.257, 1.253, 2.588], [11.284, 4.637, 2.088], [2.951, 11.149, 2.724], [7.777, 4.109, 10.112], [0.987, 11.282, 4.495], [2.945, 3.62, 4.723], [12.916, 1.43, 0.134], [6.976, 11.153, 2.609], [9.456, 11.706, 9.795], [2.615, 8.206, 3.869], [11.535, 12.033, 11.017], [10.887, 6.697, 5.692], [10.149, 4.314, 13.466], [12.599, 6.693, 12.306], [8.585, 5.579, 12.082], [9.899, 9.872, 13.15], [8.595, 3.834, 6.213], [9.493, 0.236, 8.426], [8.646, 2.337, 0.165], [4.972, 8.13, 11.061], [7.934, 10.649, 11.712], [11.64, 13.041, 7.232], [2.141, 6.18, 10.242], [3.309, 0.586, 13.125], [12.325, 10.379, 12.652], [4.72, 13.071, 5.546], [2.244, 12.097, 0.488], [11.242, 0.609, 12.116], [0.25, 6.543, 2.344], [5.29, 4.138, 7.917], [6.793, 9.356, 9.829], [6.184, 8.908, 3.381], [1.768, 3.917, 9.073], [2.629, 0.312, 10.026]], "S": [[4.108, 9.104, 2.194], [12.147, 4.332, 12.337], [3.447, 2.312, 9.182], [3.151, 8.19, 9.565], [11.741, 6.81, 1.467], [0.825, 8.818, 2.176], [7.825, 3.018, 2.179], [4.837, 12.372, 3.246]], "Te": [[1.33, 1.91, 11.977], [10.274, 2.143, 10.236], [10.786, 1.511, 4.251], [10.074, 7.668, 11.415], [5.381, 5.496, 10.325], [1.36, 9.849, 6.688], [10.211, 9.189, 6.306], [13.149, 12.323, 0.894], [2.6, 10.604, 11.972], [6.827, 6.693, 0.068], [3.709, 5.653, 3.138], [5.388, 9.642, 5.798], [13.222, 6.905, 9.497], [13.212, 1.577, 7.489], [9.516, 13.456, 0.456], [3.877, 2.421, 1.382], [13.418, 6.933, 5.195], [2.897, 5.217, 6.95], [6.993, 5.948, 6.718], [5.561, 2.143, 5.115], [9.371, 5.365, 3.873], [5.659, 11.773, 9.206], [9.696, 9.753, 2.184], [2.142, 5.97, 12.957], [6.698, 2.267, 11.899], [13.35, 12.006, 9.16], [10.773, 4.77, 7.571], [8.3, 12.695, 4.368], [6.065, 11.375, 0.001], [2.016, 0.008, 5.389]]}}, "run_times": ["melt and quench on the learned potential PET-MAD-S 1.6 (with VASP's single points, to correct its pressure), 6 runs (97 to 103 atoms): 5,940 to 6,303 s each on 4 vCPUs (AMD EPYC).", "r²SCAN+rVV10 relaxation in VASP, 6 runs (97 to 103 atoms): 631 to 1,559 s each on 16 vCPUs (AMD EPYC, Intel Xeon).", "a step, with no result, 4 runs: 61 to 122 s each on 16 vCPUs (AMD EPYC, Intel Xeon).", "r²SCAN+rVV10 elastic constants in VASP, 6 runs (97 to 103 atoms): 1,098 to 2,143 s each on 16 vCPUs (AMD EPYC, Intel Xeon).", "HSE06 levels in VASP, 4 runs (97 to 103 atoms): 248 to 327 s each on 16 vCPUs (AMD EPYC, Intel Xeon).", "r²SCAN optical spectrum in VASP, 4 runs (97 to 103 atoms): 438 to 1,283 s each on 16 vCPUs (AMD EPYC, Intel Xeon)."]}